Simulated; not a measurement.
{"formula": "Na2Cu3Ge4O12", "space_group": "P-1", "property": "a calculation that gave no result", "of": {"calculation": "magnetocrystalline anisotropy", "settings": {"functional": "r2SCAN", "self-consistent": false}}, "method": {"name": "magnetocrystalline anisotropy, for the crystal as relaxed in r²SCAN+U (U = 3 eV on Cu)", "program": "dft"}, "notes": ["The remaining notes are on the crystal's structure and ground state.", "In our tests on ten oxides and oxychlorides of divalent Cu, the gap in r²SCAN with a U missed measured ones by 0.4 eV on average, and was from 1.0 too narrow to 0.4 too wide.", "r²SCAN+U can choose the wrong magnetic order, or give one to a crystal that really has none."], "caution": "The crystal's structure or ground state is in some doubt; see the notes after the results.", "structure": {"cell": {"a": 5.491, "b": 6.208, "c": 7.685, "alpha": 87.6, "beta": 77.63, "gamma": 87.16}, "sites": [["Na", "2i", 0.0912, 0.245, 0.5908], ["Cu", "1a", 0, 0, 0], ["Cu", "2i", 0.4908, 0.8428, 0.177], ["Ge", "2i", 0.2442, 0.3975, 0.182], ["Ge", "2i", 0.3066, 0.7794, 0.6276], ["O", "2i", 0.0633, 0.5948, 0.6806], ["O", "2i", 0.2342, 0.9932, 0.7744], ["O", "2i", 0.2705, 0.1674, 0.055], ["O", "2i", 0.2764, 0.6549, 0.09], ["O", "2i", 0.2967, 0.8834, 0.4169], ["O", "2i", 0.4168, 0.3659, 0.355]], "relaxed_in": "r²SCAN+U (U = 3 eV on Cu)", "starting_structure": "a measured one from the Crystallography Open Database"}, "ground_state": {"method": "r²SCAN+U", "program": "dft", "energy_above_hull_meV_per_atom": 20, "magnetic_order": "ferrimagnetic", "kind_of_order_is_decided_in_this_method": false}, "notes_on_the_results": {"notes": ["The anisotropy is not settled, since second variation couldn't be solved, and self-consistent runs alone aren't made for an order of so low a symmetry. The finest k-mesh has 40 points, with a smearing of 0.05 eV.", "The remaining notes are on the crystal's structure and ground state.", "The magnetic order is undecided, since the lowest states are too close to rank with confidence.", "The gap depends on the order: in r²SCAN+U and on the same k-points, another state, with opposed spins and no net moment, has a gap that is 0.14 eV wider."]}, "run_times": {"this_calculation": ["r²SCAN single point with force-theorem magnetic anisotropy, stopped by an error (21 atoms, 40 k-points, spin-polarised): 38 s on 16 vCPUs (AMD EPYC).", "r²SCAN single point (21 atoms, 40 k-points, spin-polarised): 34 s on 16 vCPUs (AMD EPYC).", "pymatgen, Ewald sums of magnetic dipoles: 3 s on 4 vCPUs (Intel Xeon).", "Together these used 19 vCPU-minutes."]}}